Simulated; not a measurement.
{"formula": "Mn2ZrNbO8", "space_group": "Cmmm", "property": "Bader charges", "method": {"name": "r²SCAN+U (U = 1.7 eV on Mn), with Bader's analysis of the density", "program": "our DFT code", "known_error": "In our tests on over 100 crystals, our DFT code's and VASP's mean charges of an element differed by 0.01 e in the median, and by about 0.3 e at most, in perchlorates, where our DFT code's match a calculation with all the electrons."}, "notes": ["Sites are numbered by element in the order of the structure's list, and are given only where an element's atoms differ by 0.05 e or more.", "A Bader charge is not an oxidation state: in a salt it's usually smaller, and in an alloy it also counts how the atoms share the space.", "Our own script averages the atoms' charges, and gives any maximum of the density on a bond between two like atoms of a non-metal or metalloid to those atoms.", "Electrons between the atoms, as in an electride, count as an atom's unless the density has a maximum there.", "The remaining notes are on the crystal's structure and ground state.", "r²SCAN+U can choose the wrong magnetic order, or give one to a crystal that really has none."], "caution": "The crystal's structure or ground state is in some doubt; see the notes after the results.", "values": {"mean_charges_e": {"Mn": 1.98, "Zr": 2.68, "Nb": 2.86, "O": -1.19}, "charges_of_unlike_sites_e": {"O1": -1.17, "O2": -1.15, "O3": -1.21}, "mean_basin_volumes_Å3": {"Mn": 7.4, "Zr": 9.9, "Nb": 8.9, "O": 12.4}}, "structure": {"cell": {"a": 6.557, "b": 6.653, "c": 6.107}, "sites": [["Mn", "4k", 0, 0, 0.2511], ["Zr", "2b", 0.5, 0, 0], ["Nb", "2c", 0.5, 0, 0.5], ["O", "4g", 0.1815, 0, 0], ["O", "4h", 0.1901, 0, 0.5], ["O", "8n", 0, 0.3016, 0.2616]], "relaxed_in": "r²SCAN+U (U = 1.7 eV on Mn)", "starting_structure": "a calculated one from the Alexandria database"}, "ground_state": {"method": "r²SCAN+U", "program": "our DFT code", "energy_above_hull_meV_per_atom": 86, "magnetic_order": "antiferromagnetic"}, "notes_on_the_results": {"notes": ["The remaining notes are on the crystal's structure and ground state.", "The ground state's Fermi level lies about 0.7 eV above a gap of about 0.5 eV, with 1 electron between them for every 12 atoms.", "The crystal comes out as a metal with its U, which suits insulators: a U favours moments, and an order of charges or orbitals that would open a gap can be missed."]}, "run_times": {"this_property": ["Our DFT code, r²SCAN+U single point with Bader charges (12 atoms, 640 k-points, spin-polarised): 53 s on 16 vCPUs (AMD EPYC)."]}}